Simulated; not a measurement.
{"series": "Ions by the loss of X from Ge(tBu)X3, in the gas", "what_changes": "the ligand X", "about": "These values are gathered from the members' own records, and the series may have further members that aren't given here. A pair of members is compared in the methods that have both. The methods disagree on it if two put it in opposite orders, each by more than any stated margin, and it's otherwise too close to tell if one is within that margin. Signs are counted likewise. A percentage is null where the mean size is within the margin. Agreement between methods doesn't show that they're right.", "quantities": [{"quantity": "the threshold at 0 K of dissociative attachment, with the electron on what is lost, in eV", "methods_and_checks": ["A threshold is the least energy that an electron has to bring for the parts at rest, with no barrier or resonance calculated, and a negative one means that the step gives out energy. Single points in PySCF, in a triple-zeta basis with diffuse functions (quadruple zeta for CCSD(T)), on ωB97X-D3(BJ) structures, with a shared spin–orbit shift and, unless the value is vertical, zero-point energy. A member may never have been made. Each ion has the lowest form that any start reached. Other isomers weren't searched for, and may lie lower. Thresholds of attachment aren't checked against measurements."], "members": [{"member": "e⁻ + GeH3(tBu) → GeH2(tBu) + H⁻ (X = H)", "ωB97M-V": 2.8, "PBE0-D3(BJ)": 2.87, "r²SCAN-D4": 2.79, "B2GP-PLYP-D3(BJ)": 3.01, "CCSD(T)": 2.9}, {"member": "e⁻ + GeMe3(tBu) → GeMe2(tBu) + CH3⁻ (X = Me)", "ωB97M-V": 3.39, "PBE0-D3(BJ)": 3.4, "r²SCAN-D4": 3.28, "B2GP-PLYP-D3(BJ)": 3.44}, {"member": "e⁻ + Ge(tBu)Cl3 → Ge(tBu)Cl2 + Cl⁻ (X = Cl)", "ωB97M-V": 0.42, "PBE0-D3(BJ)": 0.42, "r²SCAN-D4": 0.34, "B2GP-PLYP-D3(BJ)": 0.48}], "agreement": {"margin": 0.05, "all methods": {"on_each_member's_sign": {"agree": 3, "disagree": 0}, "on_each_pair's_order": {"agree": 3, "disagree": 0}}, "PBE0-D3(BJ) against ωB97M-V": {"on_each_member's_sign": {"agree": 3, "disagree": 0}, "on_each_pair's_order": {"agree": 3, "disagree": 0}, "mean_difference": 0.0267, "mean_absolute_difference_as_percent_of_the_mean_size": 1.2, "mean_absolute_difference_in_changes_between_members_as_percent_of_their_mean_size": 2.4}, "r²SCAN-D4 against ωB97M-V": {"on_each_member's_sign": {"agree": 3, "disagree": 0}, "on_each_pair's_order": {"agree": 3, "disagree": 0}, "mean_difference": -0.0667, "mean_absolute_difference_as_percent_of_the_mean_size": 3.0, "mean_absolute_difference_in_changes_between_members_as_percent_of_their_mean_size": 3.4}, "B2GP-PLYP-D3(BJ) against ωB97M-V": {"on_each_member's_sign": {"agree": 3, "disagree": 0}, "on_each_pair's_order": {"agree": 3, "disagree": 0}, "mean_difference": 0.107, "mean_absolute_difference_as_percent_of_the_mean_size": 4.8, "mean_absolute_difference_in_changes_between_members_as_percent_of_their_mean_size": 5.4}}}, {"quantity": "the threshold at 0 K of dissociative ionisation, in eV", "methods_and_checks": ["A threshold is the least energy that an electron has to bring for the parts at rest, with no barrier or resonance calculated, and a negative one means that the step gives out energy. Single points in PySCF, in a triple-zeta basis with diffuse functions (quadruple zeta for CCSD(T)), on ωB97X-D3(BJ) structures, with a shared spin–orbit shift and, unless the value is vertical, zero-point energy. A member may never have been made. Each ion has the lowest form that any start reached. Other isomers weren't searched for, and may lie lower. The check that follows covers only the members that are marked as within it. On 16 measured thresholds of dissociative ionisation (of halomethanes, three hydrides and three carbonyls), ωB97M-V is off by a mean of 0.25 eV (2.1%), which passes the limit of 3% that was set beforehand, as do its trends."], "members": [{"member": "e⁻ + GeH3(tBu) → GeH2(tBu)⁺ + H + 2 e⁻ (X = H)", "ωB97M-V": 10.5, "PBE0-D3(BJ)": 10.4, "r²SCAN-D4": 10.51, "B2GP-PLYP-D3(BJ)": 10.49, "CCSD(T)": 10.65}, {"member": "e⁻ + GeMe3(tBu) → GeMe2(tBu)⁺ + CH3 + 2 e⁻ (X = Me)", "ωB97M-V": 9.53, "PBE0-D3(BJ)": 9.43, "r²SCAN-D4": 9.34, "B2GP-PLYP-D3(BJ)": 9.48}, {"member": "e⁻ + Ge(tBu)Cl3 → Ge(tBu)Cl2⁺ + Cl + 2 e⁻ (X = Cl)", "ωB97M-V": 11.36, "PBE0-D3(BJ)": 11.28, "r²SCAN-D4": 11.31, "B2GP-PLYP-D3(BJ)": 11.31}], "agreement": {"margin": 0.05, "all methods": {"on_each_member's_sign": {"agree": 3, "disagree": 0}, "on_each_pair's_order": {"agree": 3, "disagree": 0}}, "PBE0-D3(BJ) against ωB97M-V": {"on_each_member's_sign": {"agree": 3, "disagree": 0}, "on_each_pair's_order": {"agree": 3, "disagree": 0}, "mean_difference": -0.0933, "mean_absolute_difference_as_percent_of_the_mean_size": 0.9, "mean_absolute_difference_in_changes_between_members_as_percent_of_their_mean_size": 1.1}, "r²SCAN-D4 against ωB97M-V": {"on_each_member's_sign": {"agree": 3, "disagree": 0}, "on_each_pair's_order": {"agree": 3, "disagree": 0}, "mean_difference": -0.0767, "mean_absolute_difference_as_percent_of_the_mean_size": 0.8, "mean_absolute_difference_in_changes_between_members_as_percent_of_their_mean_size": 10.9}, "B2GP-PLYP-D3(BJ) against ωB97M-V": {"on_each_member's_sign": {"agree": 3, "disagree": 0}, "on_each_pair's_order": {"agree": 3, "disagree": 0}, "mean_difference": -0.0367, "mean_absolute_difference_as_percent_of_the_mean_size": 0.4, "mean_absolute_difference_in_changes_between_members_as_percent_of_their_mean_size": 2.2}}}, {"quantity": "the threshold at 0 K of dissociative attachment, with the electron on what remains, in eV", "methods_and_checks": ["A threshold is the least energy that an electron has to bring for the parts at rest, with no barrier or resonance calculated, and a negative one means that the step gives out energy. Single points in PySCF, in a triple-zeta basis with diffuse functions (quadruple zeta for CCSD(T)), on ωB97X-D3(BJ) structures, with a shared spin–orbit shift and, unless the value is vertical, zero-point energy. A member may never have been made. Each ion has the lowest form that any start reached. Other isomers weren't searched for, and may lie lower. Thresholds of attachment aren't checked against measurements."], "members": [{"member": "e⁻ + GeH3(tBu) → GeH2(tBu)⁻ + H (X = H)", "ωB97M-V": 1.98, "PBE0-D3(BJ)": 1.96, "r²SCAN-D4": 1.94, "B2GP-PLYP-D3(BJ)": 2.02, "CCSD(T)": 2.02}, {"member": "e⁻ + GeMe3(tBu) → GeMe2(tBu)⁻ + CH3 (X = Me)", "ωB97M-V": 2.1, "PBE0-D3(BJ)": 2.12, "r²SCAN-D4": 1.9, "B2GP-PLYP-D3(BJ)": 2.12}, {"member": "e⁻ + Ge(tBu)Cl3 → Ge(tBu)Cl2⁻ + Cl (X = Cl)", "ωB97M-V": 1.13, "PBE0-D3(BJ)": 1.23, "r²SCAN-D4": 1.21, "B2GP-PLYP-D3(BJ)": 1.19}], "agreement": {"margin": 0.05, "all methods": {"on_each_member's_sign": {"agree": 3, "disagree": 0}, "on_each_pair's_order": {"agree": 2, "disagree": 0, "too_close_to_tell": 1}}, "PBE0-D3(BJ) against ωB97M-V": {"on_each_member's_sign": {"agree": 3, "disagree": 0}, "on_each_pair's_order": {"agree": 3, "disagree": 0}, "mean_difference": 0.0333, "mean_absolute_difference_as_percent_of_the_mean_size": 2.7, "mean_absolute_difference_in_changes_between_members_as_percent_of_their_mean_size": 12.4}, "r²SCAN-D4 against ωB97M-V": {"on_each_member's_sign": {"agree": 3, "disagree": 0}, "on_each_pair's_order": {"agree": 2, "disagree": 0, "too_close_to_tell": 1}, "mean_difference": -0.0533, "mean_absolute_difference_as_percent_of_the_mean_size": 6.1, "mean_absolute_difference_in_changes_between_members_as_percent_of_their_mean_size": 28.9}, "B2GP-PLYP-D3(BJ) against ωB97M-V": {"on_each_member's_sign": {"agree": 3, "disagree": 0}, "on_each_pair's_order": {"agree": 3, "disagree": 0}, "mean_difference": 0.04, "mean_absolute_difference_as_percent_of_the_mean_size": 2.3, "mean_absolute_difference_in_changes_between_members_as_percent_of_their_mean_size": 4.1}}}]}